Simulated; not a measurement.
{"formula": "Cs3TiF7", "space_group": "P4/mbm", "property": "Seebeck coefficient against doping and temperature", "of": {"carriers": "holes"}, "method": {"name": "Boltzmann equation at a constant relaxation time, on r²SCAN's bands with spin–orbit coupling", "program": "The DFT code and BoltzTraP2 26.3.1", "known_error": "In our only tests with gaps over 1 eV in r²SCAN, on three oxides and TiCoSb, whose gaps reach 2.2 eV, it fell short of all 14 measured coefficients, typically by a third. Our checks add no k-points between the lines that a note describes, so a value can occasionally be off by several times what they show, above all where many bands cross near an edge, as in a supercell."}, "notes": ["Each mass is that of one parabolic band with as many holes and the same conductivity or Seebeck coefficient.", "The values without an axis are for grains of all orientations side by side.", "While one sign of carrier conducts, the coefficient depends on how the relaxation time changes with energy, and not on its length. The second set of values has scattering in proportion to the density of states, which in doped crystals missed measurements by more, nearly always falling short, and sometimes had the wrong sign.", "Doping only moves the Fermi level in the static crystal's bands, which is crude at 10²¹ per cm³. Phonon drag and polarons are left out, and whether the crystal can be so doped or so heated isn't calculated.", "The remaining notes are on the crystal's structure and ground state.", "The gap of a halide in r²SCAN is typically 25 to 35% too narrow, by our tests."], "caution": "Some of these results are doubtful; see the notes after them.", "values": {"net_doping_per_cm3": [1e+18, 1e+19, 1e+20, 1e+21], "seebeck_coefficient_microvolt_per_K": {"300 K": [800, 602, 403, 201], "600 K": [837, 638, 440, 239], "900 K": [854, 656, 457, 257]}, "seebeck_coefficient_with_scattering_by_density_of_states_microvolt_per_K": {"300 K": [813, 614, 415, 212], "600 K": [843, 644, 445, 244], "900 K": [859, 660, 462, 261]}, "seebeck_coefficient_by_axis_microvolt_per_K": {"a": {"300 K": [null, null, null, null], "600 K": [825, 626, 428, 226], "900 K": [841, 642, 444, 242]}, "c": {"300 K": [907, 708, 513, 338], "600 K": [953, 754, 555, 351], "900 K": [932, 734, 535, 330]}}, "conductivity_over_relaxation_time_1e18_per_ohm_m_s": {"300 K": [null, null, null, null], "600 K": [0.007, 0.07, 0.7, 6.8], "900 K": [0.006, 0.06, 0.6, 5.8]}, "conductivity_over_relaxation_time_by_axis_1e18_per_ohm_m_s": {"a": {"300 K": [null, null, null, null], "600 K": [0.0095, 0.095, 0.94, 9.1], "900 K": [0.0077, 0.077, 0.76, 7.3]}, "c": {"300 K": [0.00081, 0.0081, 0.081, 0.86], "600 K": [0.002, 0.02, 0.2, 2.2], "900 K": [0.0027, 0.027, 0.27, 2.8]}}, "fermi_level_below_the_valence_band_top_eV": {"300 K": [-0.19, -0.13, -0.07, 0.0], "600 K": [-0.41, -0.29, -0.17, -0.05], "900 K": [-0.65, -0.47, -0.29, -0.11]}, "conductivity_mass_in_electron_masses": {"300 K": [null, null, null, null], "600 K": [4.0, 4.0, 4.1, 4.2], "900 K": [4.7, 4.7, 4.7, 4.8]}, "seebeck_mass_in_electron_masses": {"300 K": [11, 11, 11, 9.7], "600 K": [7.1, 7.1, 7.1, 6.7], "900 K": [5.5, 5.4, 5.4, 5.2]}, "highest_power_factor_over_relaxation_time_1e10_W_per_m_K2_s": {"300 K": null, "600 K": 39, "900 K": 38}, "doping_at_that_power_factor_per_cm3": {"300 K": null, "600 K": 1e+21, "900 K": 1e+21}, "seebeck_coefficient_at_that_power_factor_microvolt_per_K": {"300 K": null, "600 K": 239, "900 K": 257}, "gap_of_these_bands_eV": 3.6}, "structure": {"cell": {"a": 8.41, "c": 6.311}, "sites": [["Cs", "2a", 0, 0, 0], ["Cs", "4h", 0.191, 0.691, 0.5], ["Ti", "2d", 0, 0.5, 0], ["F", "2b", 0, 0, 0.5], ["F", "4g", 0.1573, 0.6573, 0], ["F", "8k", 0.3898, 0.8898, 0.2123]], "relaxed_in": "r²SCAN", "starting_structure": "a measured one from the Crystallography Open Database"}, "ground_state": {"method": "r²SCAN", "program": "dft", "energy_above_hull_meV_per_atom": 0, "magnetic_order": "none"}, "notes_on_the_results": {"notes": ["The bands have a gap of 3.60 eV, against a gap of 3.61 eV without spin–orbit coupling.", "Within 0.3 eV of their top, the valence bands have maxima at Γ (one valley, shared by 2 bands), at M (one valley, 0.02 eV lower), at Γ (one valley, 0.09 eV lower), at M (one valley, 0.10 eV lower) and further off at other points. Valleys with a barrier of under 15 meV between them count as one. Where two bands cross, the interpolation can make the crossing look like a valley.", "The sums count the calculated bands' states within 1.2 eV of the band edges, with BoltzTraP2's limit on the Fermi function's argument (fd._FD_XMAX) set to 60. For the second set, our script finds the mean squared velocity at each energy in bins of 0.005 meV, on up to eight randomly shifted k-meshes.", "BoltzTraP2 interpolated the bands from 227 k-points that symmetry leaves distinct, and misses further points near the edges by about 1 meV. The crystal's lattice planes lie up to 8.4 Å apart, so each k-point near a band edge was put on a line of 16 across the zone, at right angles to those planes. As a check, the sums were repeated with lines of half as many, with other random shifts. That changes the given tables of Seebeck coefficients and conductivities by 5% or less, with a coefficient's size taken as at least 86 μV/K and at most 500. Any that it changes by over 5%, or doesn't give, is null, as is an axis's coefficient wherever its conductivity is. So is any mass or power factor that rests on one, or itself changes by over 10%, or whose best doping isn't settled.", "The highest power factor is sought among the dopings of 10¹⁷ to 10²¹ per cm³ that give the coefficient the carriers' own sign, and leave the Fermi level within 0.5 eV of the gap. At 600 and 900 K it is still rising at one of those limits."]}, "run_times": {"this_property": ["r²SCAN+SOC single point with band energies, 3 runs (22 atoms, 24 k-points): from 23 s (bands at 9 k-points) to 62 s (bands at 77 k-points) on 16 vCPUs (Intel Xeon), summing to 2.0 min.", "r²SCAN+SOC single point with band energies (22 atoms, 24 k-points, bands at 153 k-points): 6.5 min on 16 vCPUs (Intel Xeon).", "BoltzTraP2, band interpolation and Boltzmann transport, 2 runs (22 atoms, 12 bands): 11 s (111 irreducible k-points) and 12 s (227 irreducible k-points) on 4 vCPUs (AMD EPYC).", "BoltzTraP2, band interpolation and search for valleys (22 atoms, 12 bands, 80 irreducible k-points): 2 s on 4 vCPUs (Intel Xeon).", "Together these used 2.3 vCPU-hours."]}}